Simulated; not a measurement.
{"formula": "InGaN2", "space_group": "Pmc2_1", "property": "point defect", "of": {"defect": "Mg on In's site"}, "method": {"name": "DD-RSH-CAM supercell at one k-point, with the atoms held where r²SCAN left them after a search in PBEsol, and corrected for its size", "program": "VASP 6.6.1, with our DFT code for the band gap and the permittivities, and pydefect 0.10.1 for the correction", "known_error": "Four deep acceptors' levels were 0.4 to 1.2 eV deeper than measured."}, "notes": ["Charges from +1 to −1 were calculated, in a supercell of 64 atoms whose images lie 10.4 Å apart. There, at one mean-value k-point, away from Γ, VASP relaxed eight defect structures with PBEsol, and then, with r²SCAN, the best at each charge that the defect held. A relaxation stops, often at its first step in the second functional, once it is predicted to gain under 4 meV more in the first or 8 meV in the second, and that gain is counted. One that runs out of steps may have up to 50 meV left. The size correction (after Kumagai and Oba) uses a static permittivity of 11.2 to 12.4 by axis.", "Only the nearest neighbours are listed, so longer bonds may be left out.", "A shallow level's depth isn't the hybrid's own, since the model takes its mass and permittivity from the study in r²SCAN."], "caution": "Some of these results are doubtful; see the notes after them.", "structure": {"cell": {"a": 3.344, "b": 5.855, "c": 5.452}, "sites": [["In", "2a", 0, 0.1736, 0], ["Ga", "2b", 0.5, 0.3394, 0.499], ["N", "2a", 0, 0.1838, 0.6014], ["N", "2b", 0.5, 0.3573, 0.1423]], "relaxed_in": "r²SCAN", "starting_structure": "an ordered model of a disordered alloy, made by putting other elements into a structure from the Materials Project or the Crystallography Open Database and relaxing it with the learned potential PET-OMat"}, "values": {"host_band_gap_eV": 1.72, "stable_charges": [0, -1], "transition_levels": [{"charges": "0/-1", "above_valence_band_eV": 0.05, "below_conduction_band_eV": 1.67, "kind": "shallow acceptor"}]}, "ground_state": {"method": "r²SCAN", "program": "our DFT code", "energy_above_hull_meV_per_atom": 33, "magnetic_order": "none"}, "notes_on_the_results": {"notes": ["VASP then ran DD-RSH-CAM on two of the defect's structures and on the perfect cell, with the atoms held. Those are the states that were stable in r²SCAN or might become so, and the hybrid hasn't tested any other charge. The valence-band top is the perfect cell's highest level, moved by r²SCAN's step from its k-point to the true top, and the gap of 1.7 eV is DD-RSH-CAM's by our DFT code. DD-RSH-CAM's share of exact exchange falls from 100% at short range to 15% at long range, which is the inverse of the crystal's electronic permittivity, and is half way between at 0.3 Å.", "As the Fermi level rises through the gap, the defect's charge goes from 0 to −1. (0/−1) is shallow: no deeper state of its hole was found, and a hydrogen-like model with a calculated band mass of 0.51 free-electron masses binds it by roughly 0.05 eV. No positive state was found to be stable in the gap.", "Counting from the valence-band top, the study from r²SCAN's energies, in HSE06's gap of 1.6 eV, has (0/−1) shallow, about 0.05 eV from the valence-band top by a hydrogen-like model.", "At a charge of −1, it has 4 N at 2.06 to 2.11 Å, where In had 4 N at 2.13 to 2.17 Å.", "In DD-RSH-CAM some of the charge is in a band at a charge of 0, so that state is left out.", "These further numbers aren't settled. A state at a charge of 0 isn't counted, since some of the charge is in a band. If it is counted, then by DD-RSH-CAM's own states, at 0 and −1, (0/−1) lies 0.41 eV above the valence-band top. The energy of so spread a hole depends on the cell. At its one k-point, the perfect crystal's highest filled level lies 0.10 eV below the valence-band top, and the hole gains up to 0.29 eV by exchange with itself.", "The remaining notes are on the crystal's structure and ground state.", "At its size, the gap in r²SCAN is typically 20 to 40% too narrow, by our tests, and can be under half the real one."]}, "run_times": {"this_property": ["Our DFT code, r²SCAN DFPT permittivity and Born charges with their ground state (8 atoms, 224 k-points, further k-points of its own for the field's response): 18 s on 16 vCPUs (AMD EPYC).", "Our DFT code, RPA@r²SCAN dielectric matrix at one q-point with its ground state (8 atoms, 4 k-points, 958 empty bands, 150 eV screening cutoff): 11 s on 16 vCPUs (AMD EPYC).", "Our DFT code, DD-RSH-CAM single point (8 atoms, 160 k-points): 33 s on 16 vCPUs (AMD EPYC).", "Our DFT code, r²SCAN single point (8 atoms, 90 k-points): 5 s on 4 vCPUs (AMD EPYC).", "Our DFT code, HSE06 single point (8 atoms, 160 k-points): 19 s on 16 vCPUs (AMD EPYC).", "Our DFT code, r²SCAN single point with band energies (8 atoms, 250 k-points, bands at 4 k-points): 8 s on 4 vCPUs (AMD EPYC).", "Our DFT code, r²SCAN DFPT Γ-point phonons, permittivity and Born charges with their ground state (8 atoms, 224 k-points, further k-points of its own for the field's response): 33 s on 16 vCPUs (AMD EPYC).", "pydefect, finite-size charge corrections, 12 runs: 2 to 3 s each on 4 vCPUs, summing to 33 s.", "Its runs, timed or not, include those on the perfect crystal, and the semilocal search for the defect's structures."]}}